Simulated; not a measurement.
{"formula": "Li2SrGeTe4", "space_group": "I-42m", "property": "relaxed structure and formation energy", "method": {"name": "r²SCAN+rVV10", "program": "dft"}, "notes": ["A learned potential took the relaxation's first steps, and DFT finished it. No distortion of lower symmetry was looked for, except any that an order of spins or orbitals brings, so the crystal may be unstable against one.", "The values with spin–orbit coupling rest on a further run, with no atom moved. All the others leave it out.", "The hull is built from a list of measured and predicted phases of these elements, in the same method. Most of those were relaxed by a learned potential and then loosely by DFT, which in a few left the potential's cell as it was.", "Our list of phases has no other structure of this formula, so none was compared.", "Its two gaps alone don't show whether spin–orbit coupling has inverted the bands."], "caution": "Some of these results are doubtful; see the notes after them.", "structure": {"cell": {"a": 7.505, "c": 8.551}, "sites": [["Li", "4d", 0, 0.5, 0.25], ["Sr", "2a", 0, 0, 0], ["Ge", "2b", 0, 0, 0.5], ["Te", "8i", 0.2007, 0.2007, 0.3294]], "relaxed_in": "r²SCAN+rVV10", "before_relaxation": {"source": "a calculated one, made by putting other elements into a structure from the Materials Project or the Crystallography Open Database and relaxing it with the learned potential PET-OMat", "space_group": "I-42m", "cell": {"a": 7.514, "c": 8.826}, "sites": [["Li", "4d", 0, 0.5, 0.25], ["Sr", "2a", 0, 0, 0], ["Ge", "2b", 0, 0, 0.5], ["Te", "8i", 0.2013, 0.2013, 0.3295]]}}, "values": {"formation_energy_eV_per_atom": -0.967, "energy_above_hull_meV_per_atom": 6, "cohesive_energy_eV_per_atom": 3.37, "band_gap_eV": 0.32, "gap_is_direct": true, "least_direct_gap_eV": 0.32, "density_g_per_cm3": 4.72, "volume_Å3_per_atom": 30.1, "magnetic_order": "none", "formation_energy_with_spin_orbit_eV_per_atom": -0.962, "band_gap_with_spin_orbit_eV": 0.36, "least_direct_gap_with_spin_orbit_eV": 0.36, "dimensions_of_bonding": 3, "is_polar": false, "nearest_neighbours_Å": {"Ge–Te": 2.58, "Li–Te": 2.79, "Sr–Te": 3.5}, "neighbours": {"Li": "4 Te at 2.79 Å [LiTe₄, with angles of 93 and 152°]", "Sr": "8 Te (4 at 3.50 and 4 at 3.53 Å) [SrTe₈ triangular dodecahedron]", "Ge": "4 Te at 2.58 Å [GeTe₄ tetrahedron]", "Te": "1 Ge at 2.58 Å, 2 Li at 2.79 Å and 2 Sr at 3.50 and 3.53 Å"}, "lowest_mixture_of_other_formulas": [{"formula": "LiGeTe2", "space_group": "P-1", "share_of_atoms": 0.5, "formation_energy_eV_per_atom": -0.483, "structure_is_from": "the Materials Project"}, {"formula": "SrTe", "space_group": "Fm-3m", "share_of_atoms": 0.25, "formation_energy_eV_per_atom": -2.04, "structure_is_from": "the Materials Project"}, {"formula": "Li2Te", "space_group": "Fm-3m", "share_of_atoms": 0.188, "formation_energy_eV_per_atom": -1.178, "structure_is_from": "the Materials Project"}, {"formula": "Te", "share_of_atoms": 0.062}], "energy_above_that_mixture_meV_per_atom": 6}, "notes_on_the_results": {"notes": ["With a gap as narrow as this crystal's, r²SCAN+rVV10 can put the wrong valley lowest, as it does in Ge.", "Through its 4 Te, Li shares edges with 4 Sr, and corners with 4 Li (Li–Te–Li 144°) and 4 Ge. Through its 8 Te, Sr shares edges with 8 Li and 2 Ge, and corners with 8 Sr and 4 Ge. Through its 4 Te, Ge shares edges with 2 Sr, and corners with 8 Li and 4 Sr.", "The formation energy is relative to bcc Li, fcc Sr (ferromagnetic in r²SCAN+rVV10, unlike the real metal; the moments lower that metal by about 8 meV per Sr atom), diamond Ge and trigonal Te.", "No moments survive from a start with parallel spins.", "The band gap is direct, at the zone-boundary point k = (0, 0, 1). Here k is in the reciprocal axes of the conventional cell.", "In r²SCAN+rVV10, a gap as narrow as this crystal's is often half the real one, or less."], "on_the_method": {"known_error": "On compounds with a large volume per atom in our tests, it missed measured formation enthalpies by 0.06 eV per atom and volumes by 1.7% on average. Its competing phases and elements may have used any of our builds. Put on one zero, their energies agreed within 0.13 meV per atom in nine of ten, but about one magnetic run in fifty ended in another state."}}, "run_times": {"relaxation_and_ground_state": ["The learned potential PET-MAD, first guess at the structure, which DFT may not use (8 atoms): 12 s on 4 vCPUs (AMD EPYC).", "r²SCAN+rVV10 single point, 4 runs (8 atoms): from 5 s (75 k-points, light settings) to 19 s (192 k-points) on 4 vCPUs, summing to 48 s.", "r²SCAN+rVV10 relaxation (8 atoms, 72 k-points, 6 steps): 13 s on 4 vCPUs (Intel Xeon 6975P-C).", "r²SCAN+rVV10 single point with band energies (8 atoms, 5×5×5 k-mesh, bands at 59 k-points): 7 s on 16 vCPUs (AMD EPYC).", "r²SCAN+rVV10 single point with band energies (8 atoms, 5×5×5 k-mesh, bands at 3 k-points): 11 s on 4 vCPUs (Intel Xeon 6975P-C).", "r²SCAN+rVV10 single point (8 atoms, 75 k-points): 9 s on 4 vCPUs (Intel Xeon 6975P-C).", "r²SCAN+rVV10+SOC single point with band energies (8 atoms, 75 k-points, bands at 8 k-points): 45 s on 4 vCPUs (Intel Xeon Platinum 8124M).", "r²SCAN+rVV10+SOC single point with band energies (8 atoms, 75 k-points, with a search for the band edges over many further k-points): 4 s on one H100 GPU.", "Together these used 11 vCPU-minutes and 4 s of an H100."]}}